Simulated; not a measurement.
{"formula": "CuAu3F9", "space_group": "C222_1", "property": "refractive index and optical absorption", "method": {"name": "r²SCAN by independent particles, moved to HSE06's gap, without excitons, local fields, phonons or spin–orbit coupling", "program": "dft", "known_error": "We have no test on magnets, and in our tests on 54 other crystals with direct gaps over 1.2 eV, it missed the refractive index measured below the gap by 3% on average."}, "notes": ["The onsets share the error of HSE06's gap. In our tests on 44 magnetic insulators of 3d metals, HSE06 missed the measured gap, mostly an edge of absorption, by 0.7 eV on average, and was usually too wide.", "Coordinates of k are in the reciprocal axes of the conventional cell.", "The remaining notes are on the crystal's structure and ground state.", "r²SCAN can choose the wrong magnetic order, or give one to a crystal that really has none."], "caution": "Some of these results are doubtful; see the notes after them.", "values": {"refractive_index_at_long_wavelengths": 2.14, "electronic_permittivity": 4.74, "refractive_index_at_589_nm": 2.63, "refractive_index_at_589_nm_by_polarisation": {"along a": 1.87, "along b": 2.35, "along c": 3.66}, "birefringence_at_long_wavelengths": 1.001, "birefringence_at_589_nm": 1.791, "abbe_number": null, "onset_of_direct_absorption_at_1_per_μm_eV": 1.96, "onset_above_band_gap_eV": 0.03, "onset_of_direct_absorption_at_10_per_μm_eV": 2.52, "direct_absorption_at_589_nm_per_μm": 4.0, "efficiency_of_an_ideal_solar_cell_0.5_μm_thick_by_direct_absorption_percent": 22.9}, "structure": {"cell": {"a": 9.136, "b": 12.258, "c": 6.788}, "sites": [["Cu", "4a", 0.2452, 0, 0], ["Au", "4a", 0.7507, 0, 0], ["Au", "8c", 0.0075, 0.2527, 0.5586], ["F", "4b", 0, 0.2811, 0.25], ["F", "8c", 0.0588, 0.1035, -0.0041], ["F", "8c", 0.0797, 0.4028, 0.5829], ["F", "8c", 0.2432, 0.1429, 0.3841], ["F", "8c", 0.2453, 0.4297, 0.2546]], "relaxed_in": "r²SCAN", "starting_structure": "a calculated one from the Alexandria database"}, "ground_state": {"method": "r²SCAN", "program": "dft", "energy_above_hull_meV_per_atom": 65, "magnetic_order": "ferromagnetic", "kind_of_order_is_decided_in_this_method": false}, "notes_on_the_results": {"notes": ["Every transition is moved up by 1.27 eV, which makes the least direct gap 1.95 eV, as in HSE06. The band gap in HSE06 is 1.92 eV, and without phonons nothing is absorbed between the two.", "The transition across r²SCAN's least direct gap, at a point near k = (0.04, 0, 0.39), is weak: its Kane energy 2|p|²/m is 0.15 eV, as a mean over polarisations (0.00 along a, 0.00 along b and 0.46 along c). The first transition at that point whose mean Kane energy is 1 eV or more lies 2.15 eV higher.", "Some polarisation reaches 1 per μm at 1.95 eV, and at 2.10 eV all of them do, a spread of 0.15 eV. By axis, it is first reached at 2.10 eV along a, 2.05 eV along b and 1.95 eV along c.", "Up to 9 eV, the mean ε₂, smoothed by 0.1 eV, has peaks of 6.6 at 2.6 eV, 3.6 at 7.0 eV and 2.0 at 8.3 eV.", "Light of 589 nm lies above the direct gap, so the index there is the real part of a complex one, which we haven't tested and which can change fast with the wavelength. The mean index rises by 0.6841 from 656 to 486 nm, for an Abbe number of 2.4, which doesn't count, since the crystal absorbs at or near those wavelengths.", "The mean indices, the absorption, its onsets and the efficiency are from n and k averaged over the three principal polarisations, whose permittivities are the eigenvalues of the complex tensor. The electronic permittivity is the mean of those eigenvalues in the static limit, and so needn't be the mean index squared. At 589 nm the three polarisations have indices of 1.87, 2.35 and 3.66, and coefficients 4πk/λ of 1.1, 2.3 and 8.5 per μm. Where the polarisations differ much, a real film or powder can be far from their mean, depending on its grains' size and orientation.", "Sunlight (AM1.5G) offers 16.4 mA/cm² above the band gap of 1.92 eV, of which a film 500 nm thick on a mirror, with no reflection at its front, absorbs 15.3. With only the radiative loss of a perfect absorber with that gap, a film's efficiency would be 22.9%. That is as uncertain as the absorption near the edge.", "The shift exceeds the gap that it corrects, so the strength of the absorption near the edge is uncertain. Where that absorption is strong, the index is uncertain too, even at long wavelengths. In a magnet one shift for all transitions is crude, and those within an ion's own shell, which colour many such crystals, are missing. If p, d or f levels of Au form a band edge, spin–orbit coupling mixes them, which can brighten a weak or forbidden transition, though not one that parity forbids, and can shrink the spread between polarisations.", "The remaining notes are on the crystal's structure and ground state.", "The magnetic order is undecided, since the lowest states are too close to rank with confidence.", "Without a U, the gap in r²SCAN of a compound with moments on an open d shell can be several times too narrow."]}, "run_times": {"this_property": ["HSE06 single point with band energies (26 atoms, 3×3×3 k-mesh, bands at 8 k-points, spin-polarised): 2.4 min on 16 vCPUs (AMD EPYC).", "r²SCAN single point with independent-particle optics (26 atoms, 96 k-points, 24-point k-mesh for the optics, 221 bands, k·p interpolation between the k-points, spin-polarised): 74 s on 16 vCPUs (AMD EPYC).", "r²SCAN single point with independent-particle optics (26 atoms, 96 k-points, 1 k-point for the optics, 34 empty bands, spin-polarised): 3.3 min on 16 vCPUs (Intel Xeon).", "Together these used 1.9 vCPU-hours."]}}